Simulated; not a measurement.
{"formula": "KNaPbCl6", "space_group": "P-31c", "property": "Bader charges", "method": {"name": "r²SCAN+rVV10, with Bader's analysis of the density", "program": "our DFT code", "known_error": "In our tests on over 100 crystals, our DFT code's and VASP's mean charges of an element differed by 0.01 e in the median, and by about 0.3 e at most, in perchlorates, where our DFT code's match a calculation with all the electrons."}, "notes": ["A Bader charge is not an oxidation state: in a salt it's usually smaller, and in an alloy it also counts how the atoms share the space.", "Our own script averages the atoms' charges, and gives any maximum of the density on a bond between two like atoms of a non-metal or metalloid to those atoms.", "The values leave out spin–orbit coupling.", "The remaining notes are on the crystal's structure and ground state.", "The gap of a halide in r²SCAN+rVV10 is typically 25 to 35% too narrow, by our tests."], "structure": {"cell": {"a": 6.946, "c": 12.809}, "sites": [["K", "2b", 0, 0, 0], ["Na", "2c", "1/3", "2/3", 0.25], ["Pb", "2d", "2/3", "1/3", 0.25], ["Cl", "12i", 0.0241, 0.3803, 0.6345]], "relaxed_in": "r²SCAN+rVV10", "starting_structure": "a calculated one from the Alexandria database"}, "values": {"mean_charges_e": {"K": 0.88, "Na": 0.88, "Pb": 1.78, "Cl": -0.59}, "mean_basin_volumes_Å3": {"K": 21.7, "Na": 9.1, "Pb": 16.4, "Cl": 35.6}}, "ground_state": {"method": "r²SCAN+rVV10", "program": "our DFT code", "energy_above_hull_meV_per_atom": 37, "magnetic_order": "none"}, "notes_on_the_results": {"notes": ["The basins leave out 3% of the cell, where the density is under 0.001 electrons per bohr³."]}, "run_times": {"this_property": ["Our DFT code, r²SCAN+rVV10 single point with Bader charges (18 atoms, 75 k-points): 35 s on 4 vCPUs (Intel Xeon)."]}}